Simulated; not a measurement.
{"formula": "Nb5W3", "space_group": "P4/mmm", "property": "relaxed structure and formation energy", "method": {"name": "r²SCAN", "program": "our DFT code", "known_error": "On alloys and other crystals with few anions or none in our tests, it missed measured formation enthalpies by 0.05 eV per atom and volumes by 1.5% on average. Its competing phases and elements may have used one too. Put on one zero, their energies agreed within 0.13 meV per atom in nine of ten, but about one magnetic run in fifty ended in another state."}, "notes": ["A learned potential took the relaxation's first steps, and DFT finished it. No distortion of lower symmetry was looked for, except any that an order of spins or orbitals brings, so the crystal may be unstable against one.", "The values with spin–orbit coupling rest on a further run, with no atom moved. All the others leave it out. In our tests on six compounds, our DFT code and VASP differed by 0.01 eV per atom on average in the coupling's effect on the formation energy.", "The hull is built from a list of measured and predicted phases of these elements, in the same method. Most of those were relaxed by a learned potential and then loosely by DFT, which in a few left the potential's cell as it was.", "In our tests the cohesive energies of 22 transition metals missed by 0.4 eV per atom on average, and a compound carries its elements' errors in proportion.", "The states at the Fermi level are averaged over about 0.1 eV.", "A label such as Nb1 counts that element's sites, in the structure's order.", "The formation energy is relative to bcc Nb and bcc W.", "Our list of phases has no other structure of this formula, so none was compared."], "values": {"formation_energy_eV_per_atom": -0.029, "energy_above_hull_meV_per_atom": 15, "cohesive_energy_eV_per_atom": 7.04, "band_gap_eV": 0.0, "states_at_fermi_level_per_eV_per_atom": 0.85, "unenhanced_sommerfeld_coefficient_mJ_per_K2_per_mol_of_atoms": 2.0, "density_g_per_cm3": 12.33, "volume_Å3_per_atom": 17.11, "magnetic_order": "none", "formation_energy_with_spin_orbit_eV_per_atom": -0.019, "band_gap_with_spin_orbit_eV": 0.0, "states_at_fermi_level_with_spin_orbit_per_eV_per_atom": 0.82, "dimensions_of_bonding": 3, "is_polar": false, "nearest_neighbours_Å": {"Nb–W": 2.77}, "neighbours": {"Nb1": "8 W at 2.81 Å and 6 Nb (2 at 3.20 and 4 at 3.24 Å)", "Nb2": "5 W (4 at 2.77 and 1 at 3.33 Å) and 9 Nb (4 at 2.88, 1 at 3.20 and 4 at 3.24 Å)", "Nb3": "5 W (4 at 2.79 and 1 at 3.31 Å) and 9 Nb (4 at 2.88, 1 at 3.18 and 4 at 3.24 Å)", "W1": "10 Nb (8 at 2.79 and 2 at 3.33 Å) and 4 W at 3.24 Å", "W2": "9 Nb (4 at 2.77, 4 at 2.81 and 1 at 3.31 Å) and 5 W (4 at 3.24 and 1 at 3.26 Å)"}, "lowest_mixture_of_other_formulas": [{"formula": "NbW", "space_group": "Fd-3m", "share_of_atoms": 0.75, "formation_energy_eV_per_atom": -0.058, "structure_is_from": "OQMD"}, {"formula": "Nb", "share_of_atoms": 0.25}], "energy_above_that_mixture_meV_per_atom": 15}, "structure": {"cell": {"a": 3.238, "c": 13.052}, "sites": [["Nb", "1a", 0, 0, 0], ["Nb", "2g", 0, 0, 0.2449], ["Nb", "2h", 0.5, 0.5, 0.3781], ["W", "1b", 0, 0, 0.5], ["W", "2h", 0.5, 0.5, 0.1249]], "relaxed_in": "r²SCAN", "before_relaxation": {"source": "a calculated one from the Alexandria database", "space_group": "P4/mmm", "cell": {"a": 3.253, "c": 13.107}, "sites": [["Nb", "1a", 0, 0, 0], ["Nb", "2g", 0, 0, 0.2454], ["Nb", "2h", 0.5, 0.5, 0.3778], ["W", "1b", 0, 0, 0.5], ["W", "2h", 0.5, 0.5, 0.1249]]}}, "notes_on_the_results": {"notes": ["The relaxed crystal is itself among the listed phases, one from Alexandria.", "No lower state came from starting with parallel or opposed spins."]}, "run_times": {"relaxation_and_ground_state": ["The learned potential PET-MAD, first guess at the structure, which DFT may not use (8 atoms): 9 s on 4 vCPUs (Intel Xeon).", "Our DFT code, r²SCAN single point, 9 runs: from 6 s (8 atoms, 256 k-points, spin-polarised, light settings) to 30 s (16 atoms, 128 k-points, spin-polarised, light settings) on 4 vCPUs, summing to 1.8 min.", "Our DFT code, r²SCAN single point, 2 runs (16 atoms, 128 k-points, spin-polarised, light settings): 16 to 35 s each on 16 vCPUs.", "Our DFT code, r²SCAN relaxation (8 atoms, 256 k-points, 6 steps): 8 s on 4 vCPUs (AMD EPYC 9R45).", "Our DFT code, r²SCAN single point with band energies (8 atoms, 324 k-points, bands at 175 k-points): 12 s on 4 vCPUs (Intel Xeon).", "Our DFT code, r²SCAN single point with density of states (8 atoms, 243 k-points, 1,944-point k-mesh for the density of states): 15 s on 4 vCPUs (Intel Xeon Platinum 8488C).", "Our DFT code, r²SCAN+SOC single point with density of states (8 atoms, 243 k-points, 1,944-point k-mesh for the density of states): 85 s on 16 vCPUs (Intel Xeon).", "Together these used 46 vCPU-minutes."]}}